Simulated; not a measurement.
{"formula": "NiCuZn6", "space_group": "I4/mmm", "property": "orbital make-up of the electronic states", "method": {"name": "r²SCAN, with Löwdin's projections of the states", "program": "our DFT code", "known_error": "In our tests on 61 crystals, our DFT code and VASP agreed within 0.05 eV on a centre and 1 point on a share nine times in ten, but another choice of orbitals often changes a share by 10 to 60% of itself, and typically moves a centre by 0.1 eV, or by 0.3 for an early metal's d and 0.7 for a metal's p."}, "notes": ["Our DFT code projects the states on free atoms' orbitals, made orthogonal by Löwdin's method, and our own script averages over energy, so counts and shares are approximate.", "A shell's centre is the mean energy of the middle 80% of its filled states, over all its element's atoms, and its marks are the means around their 10% and 90% points. Its count includes its share of the bonds, so a formally empty shell has one too.", "In our tests against measurement (in arXiv:1505.05245 and arXiv:2007.11150), r²SCAN put the d states of Zn and Cd 1.6 to 3.2 eV too high.", "Energies are from the Fermi level, and states are counted down to −12 eV, or −17 for Zn 3d. A shell may have gaps between its marks, so its centre is a mean and needn't be a level. Weight in a distant band can pull a mark far out, and the centre too.", "Densities of states are of both spins, and are converged to about 5%, except beside narrow peaks and in dips. Those at the Fermi level are averaged over about 0.1 eV, so beside a steep edge they take in its tail."], "caution": "Some of these results are doubtful; see the notes after them.", "structure": {"cell": {"a": 4.16, "c": 12.006}, "sites": [["Ni", "2a", 0, 0, 0], ["Cu", "2b", 0, 0, 0.5], ["Zn", "4e", 0, 0, 0.2448], ["Zn", "8g", 0, 0.5, 0.1153]], "relaxed_in": "r²SCAN", "starting_structure": "a calculated one from the Alexandria database"}, "values": {"filled_shells": {"Ni 3d": {"electrons_per_atom": 9.1, "centre_eV": -1.75, "lower_mark_eV": -3.2, "upper_mark_eV": -0.9}, "Cu 3d": {"electrons_per_atom": 9.8, "centre_eV": -3.54, "lower_mark_eV": -4.6, "upper_mark_eV": -2.5}, "Zn 3d": {"electrons_per_atom": 10.0, "centre_eV": -7.93, "lower_mark_eV": -8.6, "upper_mark_eV": -7.3}}, "states_at_the_fermi_level_per_eV_per_atom": 0.22, "mean_states_per_eV_per_atom_in_ranges_from_the_fermi_level": {"−1.5 to 0 eV": 0.5, "−0.3 to 0 eV": 0.25, "0 to 0.3 eV": 0.21, "0 to 1.5 eV": 0.21}, "shares_at_the_fermi_level_percent": {"Ni 3d": 21, "Cu 3d": 3, "Zn 3d": 2, "the rest": 74}, "states_at_the_fermi_level_per_eV_per_atom_of_its_element": {"Ni 3d": 0.37, "Cu 3d": 0.052, "Zn 3d": 0.005}}, "ground_state": {"method": "r²SCAN", "program": "our DFT code", "energy_above_hull_meV_per_atom": 69, "magnetic_order": "none"}, "notes_on_the_results": {"notes": ["Within 1.5 eV of the Fermi level the density of states, per eV and atom and averaged over about 0.1 eV, is highest (1.16) at the lower end of that range. Within 1.5 eV of the Fermi level it is lowest (0.18) at +0.90 eV.", "The rest of the states lies in shells that aren't named, such as most elements' outer s, or in no orbital, as between the atoms. At the Fermi level it is so large that the named shells are a poor description. Most metals' empty p shells aren't projected on, so their neighbours' counts and shares take in part of that weight."]}, "run_times": {"this_property": ["Our DFT code, r²SCAN single point with density of states (8 atoms, 9×9×9 k-mesh, 17×17×17 k-mesh for the density of states): 16 s on 16 vCPUs (AMD EPYC)."]}}